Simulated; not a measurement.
{"formula": "Tl2NpO4", "space_group": "I4/mmm", "property": "refractive index and optical absorption", "method": {"name": "r²SCAN by independent particles, moved to HSE06's gap, without excitons, local fields, phonons or spin–orbit coupling", "program": "dft", "known_error": "We have no test on magnets, and in our tests on 54 other crystals with direct gaps over 1.2 eV, it missed the refractive index measured below the gap by 3% on average."}, "notes": ["In a magnet one shift for all transitions is crude, and those within an ion's own shell, which colour many such crystals, are missing. With Tl and Np, spin–orbit coupling could lower the edge by anything from almost nothing to about 1.2 eV, and no value from this spectrum is corrected for that. If p, d or f levels of Tl and Np form a band edge, spin–orbit coupling mixes them, which can brighten a weak or forbidden transition, though not one that parity forbids, and can shrink the spread between polarisations. r²SCAN misplaces the f levels of Np, so the transitions from or to them are unreliable.", "Spin–orbit coupling, which is left out, splits a partly filled f shell, and may change the gap and this spectrum markedly.", "The onsets share the error of HSE06's gap. We have no test on such magnets, and in our tests on four magnetic dioxides of actinides HSE06 missed the measured gap by 0.3 eV on average.", "The remaining notes are on the crystal's structure and ground state.", "A partly filled 5f shell has several states in r²SCAN, and a calculation can end in one that is up to 0.1 eV per atom above the lowest, with another gap and another ranking of the magnetic orders.", "The ground state's moments on neptunium are the spins alone, without the orbital moments that spin–orbit coupling brings. The real moments on neptunium, and their order, may be quite different, or they may vanish.", "r²SCAN puts the filled 5f levels of neptunium too high and the empty ones too low, so the real gap may be much wider than r²SCAN's, as it was by 1.5 to 2 eV in our tests of three dioxides.", "With spin–orbit coupling a gap in r²SCAN is usually too narrow, so it needn't be nearer the real one than the gap without.", "r²SCAN can choose the wrong magnetic order, or give one to a crystal that really has none."], "caution": "Some of these results are doubtful; see the notes after them.", "values": {"refractive_index_at_long_wavelengths": 2.25, "electronic_permittivity": 5.06, "refractive_index_at_589_nm": 2.34, "refractive_index_at_589_nm_by_polarisation": {"across c": 2.33, "along c": 2.37}, "birefringence_at_long_wavelengths": 0.063, "birefringence_at_589_nm": 0.043, "abbe_number": 18, "onset_of_direct_absorption_at_1_per_μm_eV": 3.79, "onset_above_band_gap_eV": 0.98, "onset_of_direct_absorption_at_10_per_μm_eV": 3.95, "direct_absorption_at_589_nm_per_μm": 0, "efficiency_of_an_ideal_solar_cell_0.5_μm_thick_by_direct_absorption_percent": 0.8}, "structure": {"cell": {"a": 4.329, "c": 13.913}, "sites": [["Tl", "4e", 0, 0, 0.3492], ["Np", "2a", 0, 0, 0], ["O", "4c", 0, 0.5, 0], ["O", "4e", 0, 0, 0.1358]], "relaxed_in": "r²SCAN", "starting_structure": "a calculated one from the Alexandria database"}, "ground_state": {"method": "r²SCAN", "program": "dft", "energy_above_hull_meV_per_atom": 0, "magnetic_order": "antiferromagnetic"}, "notes_on_the_results": {"notes": ["Every transition is moved up by 1.25 eV, which makes the least direct gap 2.81 eV, as in HSE06. That is also its band gap, to within 0.02 eV.", "The transition across r²SCAN's least direct gap is forbidden or nearly so: its Kane energy 2|p|²/m is under 0.01 eV. The first transition at that point whose mean Kane energy is 1 eV or more lies 1.15 eV higher.", "Direct absorption that is under 1 per μm, but can still matter in a thick piece, begins at the least direct gap of 2.81 eV.", "Some polarisation reaches 1 per μm at 3.77 eV, and at 4.04 eV all of them do, a spread of 0.27 eV. By axis, it is first reached at 3.78 eV across c and 4.04 eV along c.", "Up to 10 eV, the mean ε₂, smoothed by 0.1 eV, has peaks of 5.1 at 5.4 eV and 7.3 at 7.1 eV.", "Sunlight (AM1.5G) offers 3.1 mA/cm² above the band gap of 2.80 eV, of which a film 500 nm thick on a mirror, with no reflection at its front, absorbs 0.3. With only the radiative loss of a perfect absorber with that gap, a film's efficiency would be 0.8%.", "The order of its spins splits polarisations that the given structure makes alike, so the spread of the onsets is unsure, and the birefringence may owe something to that order."]}, "run_times": {"this_property": ["HSE06 single point with band energies, 2 runs (14 atoms, 36 k-points, bands at 3 k-points, spin-polarised): 3.2 to 5.0 min each on 16 vCPUs (Intel Xeon).", "PBEsol+U single point, 2 runs (14 atoms, 3×3×3 k-mesh, spin-polarised): 12 to 31 s each on 4 vCPUs (Intel Xeon).", "PBEsol+U search for the lowest filling of the orbitals (14 atoms, 3×3×3 k-mesh, spin-polarised, light settings): 18 s on 4 vCPUs (Intel Xeon).", "r²SCAN single point with independent-particle optics, 2 runs (14 atoms, 144 k-points, spin-polarised): 38 s (1 k-point for the optics, 47 empty bands) and 8.7 min (76 empty bands, k·p interpolation between the k-points) on 16 vCPUs (Intel Xeon).", "Together these used 4.7 vCPU-hours."]}}